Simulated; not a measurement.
{"formula": "Fe3Pd4", "space_group": "C2/m", "property": "magnetic ground state among collinear orders", "method": {"name": "r²SCAN", "program": "dft", "known_error": "On metals of V to Ni other than oxides and halides in our tests, it told rightly whether a magnet has a net moment or is an antiferromagnet in 82 of 96, made strong magnets' net moments 14% too large on average, and gave moments to 13 of 22 that have no magnetic order. Its competing phases and elements may have used one too. Put on one zero, their energies agreed within 0.13 meV per atom in nine of ten, but about one magnetic run in fifty ended in another state."}, "notes": ["The moments are spins alone, and a site's is that within a sphere whose radius is about 0.4 of its atom's shortest bond.", "A label such as Fe1 counts that element's sites, in the structure's order.", "Moments that are too large can reverse the polarisation's sign, as they do in iron.", "r²SCAN puts the magnetic metals Cr, Fe and Co too low in energy beside many of their compounds, so one that has been made can seem unstable, most of all where that element is among its competing phases.", "In our tests r²SCAN made most magnetic metals' net moments too large, a few by over half. A weak moment can be several times too large, and even a large one may not be real."], "caution": "Some of these results are doubtful; see the notes after them.", "structure": {"cell": {"a": 8.71, "b": 3.814, "c": 5.893, "beta": 94.54}, "sites": [["Fe", "2a", 0, 0, 0], ["Fe", "4i", 0.2748, 0, 0.857], ["Pd", "4i", 0.1456, 0, 0.4151], ["Pd", "4i", 0.4346, 0, 0.2645]], "relaxed_in": "r²SCAN", "starting_structure": "a calculated one from the Alexandria database"}, "values": {"magnetic_order": "ferromagnetic", "kind_of_order_is_decided_in_this_method": true, "net_moment_μB_per_formula_unit": 10.57, "magnetisation_T": 1.26, "site_moments_μB": {"Fe1": 3.29, "Fe2": 3.23, "Pd1": 0.26, "Pd2": 0.34}, "spin_polarisation_at_fermi_level_percent": -55, "list_of_orders": [{"order": "parallel spins", "energy_meV_per_magnetic_atom": 0}, {"order": "spins opposed in none of the Fe1–Fe2 pairs at 2.60 Å, none of the Fe2–Fe2 pairs at 2.61 Å, half at 4.61 Å and half of the Fe1–Fe2 pairs at 5.41 Å", "energy_meV_per_magnetic_atom": 12.8}, {"order": "spins opposed in none of the Fe1–Fe2 pairs at 2.60 Å, none of the Fe2–Fe2 pairs at 2.61 Å, all at 4.61 Å and all of the Fe1–Fe2 pairs at 5.41 Å", "energy_meV_per_magnetic_atom": 23}, {"order": "spins opposed in all of the Fe1–Fe2 pairs at 2.60 Å, none of the Fe2–Fe2 pairs at 2.61 Å, all at 4.61 Å and none of the Fe1–Fe2 pairs at 5.41 Å", "energy_meV_per_magnetic_atom": 221}]}, "ground_state": {"method": "r²SCAN", "program": "dft", "energy_above_hull_meV_per_atom": 34}, "notes_on_the_results": {"notes": ["By their coarse meshes of k-points, the list's energies can be several meV off.", "The polarisation is averaged over about 0.1 eV, and is negative since it favours the minority spin.", "This is the lowest state found from 15 collinear starts. The list's distances and energies, per Fe, are from rougher runs with fewer k-points, on the structure relaxed from parallel spins. With the two compared states relaxed and with the full k-points, the best other state of short period lies 19.8 meV per Fe higher. An order that turns over less often, as with two layers up and two down, lies closer to parallel spins, at +11.3 meV per Fe with the full k-points, but isn't counted as the best other state. The list leaves out further states, from +156 up."]}}